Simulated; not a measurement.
{"formula": "La2Ni7Al3", "space_group": "P2/m", "property": "optical response and colour of a metal", "method": {"name": "r²SCAN", "program": "dft", "known_error": "In our tests on 21 metals, its reflectance near 633 nm missed the measured one by 4 percentage points in the median, but by 19 to 28 in copper, TiN and AuAl₂, and in an earlier test by 38 in VN."}, "notes": ["The spectrum is that of independent particles, without local fields or spin–orbit coupling. The free electrons' damping isn't calculated, but taken as 0.1 eV. The transitions between bands are smeared by 0.1 eV, and their lifetimes, which would smooth peaks and dips, are left out.", "A reflectance is a flat surface's at normal incidence, and the colour is that of its mirror reflection in daylight. They and ε are means over polarisations. The film is free-standing and has that mean ε, and the sunlight is AM1.5G. The sphere is far smaller than the wavelength, and a value for a range is a mean over photon energy.", "r²SCAN misplaces the f levels of La, so the transitions from or to them are unreliable.", "The lowest plasmon is taken as the first energy at which ε₁ rises through zero with an ε₂ under 2, or under 5 if that zero is sharp. The strongest peak of energy loss can lie far higher. Over 8 eV ε₁ often grazes zero, so the plasmon can be many eV wide, and another zero could have counted. Its energy hasn't been tested against measurement."], "values": {"unscreened_plasma_energy_of_free_electrons_eV": 3.6, "least_unscreened_plasma_energy_over_polarisations_eV": 3.27, "polarisation_of_plasmon_and_onset": "in the direction in which the crystal conducts best", "lowest_plasmon_eV": 14.17, "interband_onset_eV": null, "reflectance_percent": {"450 nm": 50, "550 nm": 57, "633 nm": 61, "650 nm": 61}, "permittivity_at_633_nm": {"ε1": -6.8, "ε2": 17}, "interband_ε2": {"0.5 eV": 99, "0.75 eV": 57, "1 eV": 39, "1.25 eV": 30, "1.5 eV": 23, "2 eV": 16, "3 eV": 10, "5 eV": 7.8}, "plasmonic_quality_−ε1/ε2_at_633_nm": 0.41, "colour_CIELAB": {"L*": 80, "a*": 0, "b*": 7, "C*": 7}, "sunlight_absorbed_by_an_opaque_piece_percent": 37, "daylight_through_a_10_nm_film_percent": 29, "width_of_hyperbolic_range_eV": 0.0, "absorption_of_a_small_sphere_in_water_um2_per_um3": {"400 to 700 nm": 20, "700 to 1350 nm": 5.0}, "mean_interband_ε2_from_800_to_2500_nm": 44}, "structure": {"cell": {"a": 5.165, "b": 4.032, "c": 8.773, "beta": 91.26}, "sites": [["La", "2m", 0.2488, 0, 0.2364], ["Ni", "1b", 0, 0.5, 0], ["Ni", "1e", 0.5, 0.5, 0], ["Ni", "1f", 0, 0.5, 0.5], ["Ni", "2m", 0.2535, 0, 0.9164], ["Ni", "2m", 0.2512, 0, 0.5807], ["Al", "1h", 0.5, 0.5, 0.5], ["Al", "2n", 0.2392, 0.5, 0.7571]], "relaxed_in": "r²SCAN", "starting_structure": "a calculated one, made by putting other elements into a structure from the Materials Project or the Crystallography Open Database and relaxing it with the learned potential PET-OMat"}, "ground_state": {"method": "r²SCAN", "program": "dft", "energy_above_hull_meV_per_atom": 39, "magnetic_order": "none"}, "notes_on_the_results": {"notes": ["The free electrons' plasma energy is 3.60 eV (3.8 at 9° from c, 3.7 along b and 3.3 nearly perpendicular to the bc plane). The plasmon is given for light polarised in the direction in which the crystal conducts best. That polarisation's ε₁ first rises through zero at 3.62 eV, but with an ε₂ of 9.5 that is too damped to count as a plasmon. The lowest zero that is sharp, or has little loss, is the plasmon at 14.17 eV.", "For light polarised in the direction in which the crystal conducts best, the ε₂ of the transitions between bands is already over 1 at 0.3 eV, the lowest energy that is looked at, so no onset is given. A clear window, in which it stays under 1 just above the plasmon, is looked for only where the plasmon lies under 5 eV.", "At 633 nm, depending on the polarisation, the reflectance runs from 58 to 64%, a contrast of 6 points.", "The absorption of a small sphere of it in water has no strong, clear peak between 0.5 and 5 eV, but rises to 64 μm² per μm³ by 5 eV. The sphere's plasmon needs ε₁ near −3.5 and a small ε₂.", "From 6.70 eV to 7.69 eV, ε₁ is negative for one polarisation and positive for another, and that is the widest of several such stretches. But to count as hyperbolic it has to be larger in size than ε₂ in both, and no such range is 0.05 eV wide. Within that stretch it comes nearest at 7.04 eV, where ε is −1.2 + 4.1i at 6° from c and 0.49 + 3.8i along b."]}, "run_times": {"this_property": ["r²SCAN single point with independent-particle optics (12 atoms, 336 k-points, 168-point k-mesh for the optics, 196 bands, k·p interpolation between the k-points): 62 s on 16 vCPUs (AMD EPYC)."]}}